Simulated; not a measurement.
{"formula": "Ni6CuZn5", "space_group": "Immm", "property": "orbital make-up of the electronic states", "method": {"name": "r²SCAN, with Löwdin's projections of the states", "program": "our DFT code", "known_error": "In our tests on 61 crystals, our DFT code and VASP agreed within 0.05 eV on a centre and 1 point on a share nine times in ten, but another choice of orbitals often changes a share by 10 to 60% of itself, and typically moves a centre by 0.1 eV, or by 0.3 for an early metal's d and 0.7 for a metal's p."}, "notes": ["Our DFT code projects the states on free atoms' orbitals, made orthogonal by Löwdin's method, and our own script averages over energy, so counts and shares are approximate.", "A shell's centre is the mean energy of the middle 80% of its filled states, over all its element's atoms, and its marks are the means around their 10% and 90% points. Its count includes its share of the bonds, so a formally empty shell has one too.", "In our tests against measurement (in arXiv:1505.05245 and arXiv:2007.11150), r²SCAN put the d states of Zn and Cd 1.6 to 3.2 eV too high.", "Energies are from the Fermi level, and states are counted down to −12 eV, or −17 for Zn 3d. A shell may have gaps between its marks, so its centre is a mean and needn't be a level. Weight in a distant band can pull a mark far out, and the centre too.", "Densities of states are of both spins, and are converged to about 5%, except beside narrow peaks and in dips. Those at the Fermi level are averaged over about 0.1 eV, so beside a steep edge they take in its tail.", "The rest of the states lies in shells that aren't named, such as most elements' outer s, or in no orbital, as between the atoms. Most metals' empty p shells aren't projected on, so their neighbours' counts and shares take in part of that weight."], "structure": {"cell": {"a": 3.811, "b": 6.298, "c": 11.434}, "sites": [["Ni", "4g", 0, 0.2521, 0], ["Ni", "8l", 0, 0.249, 0.3333], ["Cu", "2b", 0, 0.5, 0.5], ["Zn", "2c", 0.5, 0.5, 0], ["Zn", "4i", 0, 0, 0.163], ["Zn", "4j", 0.5, 0, 0.3324]], "relaxed_in": "r²SCAN", "starting_structure": "a calculated one from the Alexandria database"}, "values": {"filled_shells": {"Ni 3d": {"electrons_per_atom": 9.1, "centre_eV": -1.65, "lower_mark_eV": -3.4, "upper_mark_eV": -0.7}, "Cu 3d": {"electrons_per_atom": 9.8, "centre_eV": -2.93, "lower_mark_eV": -4.0, "upper_mark_eV": -1.2}, "Zn 3d": {"electrons_per_atom": 10.0, "centre_eV": -7.35, "lower_mark_eV": -7.8, "upper_mark_eV": -6.7}}, "states_at_the_fermi_level_per_eV_per_atom": 0.28, "mean_states_per_eV_per_atom_in_ranges_from_the_fermi_level": {"−1.5 to 0 eV": 1.66, "−0.3 to 0 eV": 0.41, "0 to 0.3 eV": 0.27, "0 to 1.5 eV": 0.34}, "shares_at_the_fermi_level_percent": {"Ni 3d": 58, "Cu 3d": 4, "Zn 3d": 1, "the rest": 37}, "states_at_the_fermi_level_per_eV_per_atom_of_its_element": {"Ni 3d": 0.32, "Cu 3d": 0.12, "Zn 3d": 0.01}}, "ground_state": {"method": "r²SCAN", "program": "our DFT code", "energy_above_hull_meV_per_atom": 6, "magnetic_order": "none"}, "notes_on_the_results": {"notes": ["Within 1.5 eV of the Fermi level the density of states, per eV and atom and averaged over about 0.1 eV, is highest (3.20) at −1.00 eV. It stays above half of that from −1.88 to −0.68 eV, which reaches beyond those 1.5 eV. Within 1.5 eV of the Fermi level it is lowest (0.27) at +0.10 eV."]}, "run_times": {"this_property": ["Our DFT code, r²SCAN single point with density of states (12 atoms, 10×10×10 k-mesh, 18×18×18 k-mesh for the density of states): 80 s on 16 vCPUs (AMD EPYC)."]}}